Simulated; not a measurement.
{"formula": "SmCuO2", "space_group": "R-3m", "property": "phonon spectrum", "method": {"name": "harmonic phonons by finite displacements in r²SCAN", "program": "Our DFT code for the forces and phonopy 4.13 for the interpolation, with our own scripts for the force constants and sums", "known_error": "In our tests of r²SCAN on insulators without moments, the highest optical frequency at Γ, without any longitudinal shift, was typically 1.3% from the measured one (91 crystals) and the entropy at 298 K 1.2% (62), with nine in ten within about 6 and 4%, but one soft polar mode was 30% too low."}, "notes": ["The force constants are from frozen waves at 8 distinct wavevectors, on a superlattice that is at least 14 Å across.", "The LO–TO splitting is from Born charges and ε∞ found by perturbation theory in our DFT code with r²SCAN.", "The optical frequencies at Γ are without the shift of the longitudinal modes.", "The sums over the modes are given whether or not the crystal survives to each temperature, and leave out anharmonicity and thermal expansion.", "The sums also lack the part of the 4f electrons that are held in the core.", "An instability between the calculated wavevectors could be missed, as could a weak one to a uniform strain.", "The Debye temperature is that of a Debye spectrum with the same mean frequency, and can lie far from the usual one, which rests on the sound waves.", "The dispersion's lines are in the reciprocal axes of the conventional cell, and run from Γ up to the wave that doubles the primitive cell. A point with * is interpolated, which is least sure for the lowest branches, and can make a real mode imaginary. At ζ = 0 the longitudinal modes have their shift for that direction.", "Wavevectors q are in the reciprocal axes of the conventional cell.", "Our tests of these vibrations against measurement had no crystal with a partly filled 4f shell in the core.", "The remaining notes are on the crystal's structure and ground state.", "Sm is calculated as trivalent, with its 4f electrons held in the core, so their moment and levels are left out. Its PAW file is pslibrary's, regenerated with an added f projector that was set by agreement with VASP.", "r²SCAN binds monovalent Cu in oxides too weakly against divalent Cu and the metal, by about 0.1 eV for each Cu atom in our test against measurement. So it makes Cu₂O unstable against CuO and Cu, though the real one is stable. Sm's empty 4f level may really lie below the conduction band, and narrow the gap.", "r²SCAN puts Cu's and Ag's filled d levels too high, so such a compound's gap is typically 0.8 to 1.5 eV too narrow, and can close."], "structure": {"cell": {"a": 3.664, "c": 17.006}, "sites": [["Sm", "3a", 0, 0, 0], ["Cu", "3b", 0, 0, 0.5], ["O", "6c", 0, 0, 0.3941]], "relaxed_in": "r²SCAN", "starting_structure": "a measured one from the Crystallography Open Database"}, "values": {"has_imaginary_modes": false, "highest_frequency_cm-1": 727, "optical_frequencies_at_gamma_cm-1": [114, 114, 208, 303, 303, 368, 368, 620, 673], "highest_longitudinal_frequency_at_gamma_cm-1": 714, "frequencies_at_zone_boundary_cm-1": {"q = (0, 1/2, 1)": [16, 81, 87, 118, 156, 229, 328, 333, 339, 446, 616, 642], "q = (0, 0, 3/2)": [29, 29, 108, 108, 145, 208, 266, 266, 390, 390, 659, 727], "q = (1/2, 0, 1/2)": [64, 79, 98, 107, 182, 215, 303, 306, 367, 459, 605, 653]}, "dispersion_cm-1": {"(ζ, 0, 0)": {"ζ = 0": [0, 0, 0, 114, 126, 207, 303, 368, 368, 442, 620, 673], "ζ = 3/8*": [45, 82, 84, 113, 176, 207, 315, 316, 359, 455, 620, 642], "ζ = 3/4": [77, 80, 104, 104, 146, 199, 287, 344, 378, 414, 615, 684], "ζ = 9/8*": [52, 69, 107, 110, 115, 211, 281, 339, 376, 381, 640, 708], "ζ = 3/2": [16, 81, 87, 118, 156, 229, 328, 333, 339, 446, 616, 642]}, "(ζ, ζ, 0)": {"ζ = 0": [0, 0, 0, 114, 126, 207, 303, 368, 368, 442, 620, 673], "ζ = 1/6*": [36, 79, 89, 116, 170, 188, 327, 331, 354, 447, 632, 638], "ζ = 1/4": [41, 85, 90, 136, 184, 196, 300, 344, 350, 457, 614, 641], "ζ = 1/3*": [40, 86, 87, 155, 182, 198, 291, 346, 353, 461, 604, 644], "ζ = 1/2": [16, 81, 87, 118, 156, 229, 328, 333, 339, 446, 616, 642]}, "(0, 0, ζ)": {"ζ = 0": [0, 0, 0, 114, 114, 251, 303, 303, 368, 368, 673, 714], "ζ = 3/8*": [12, 12, 47, 113, 113, 247, 296, 296, 372, 372, 670, 716], "ζ = 3/4*": [21, 21, 91, 111, 111, 235, 282, 282, 381, 381, 665, 721], "ζ = 9/8*": [27, 27, 109, 109, 127, 219, 270, 270, 388, 388, 660, 726], "ζ = 3/2": [29, 29, 108, 108, 145, 208, 266, 266, 390, 390, 659, 727]}}, "density_of_states": {"bin_width_cm-1": 40, "percent_of_modes": [3, 8, 20, 7, 6, 6, 0, 8, 11, 6, 2, 5, 0, 0, 0, 8, 7, 1, 0]}, "mean_frequency_cm-1": 285, "mean_frequency_by_element_cm-1": {"Sm": 129, "Cu": 160, "O": 425}, "debye_temperature_of_the_mean_frequency_K": 547, "widest_gap_cm-1": 142, "branch_groups": [{"branches": 6, "range_cm-1": [0, 251], "kinetic_energy_percent": {"Sm": 48, "Cu": 45}}, {"branches": 4, "range_cm-1": [266, 462], "kinetic_energy_percent": {"O": 95}}, {"branches": 2, "range_cm-1": [604, 727], "kinetic_energy_percent": {"O": 88, "Cu": 12}}], "zero_point_energy_meV_per_atom": 53.0, "vibrational_free_energy_meV_per_atom": {"50 K": 52, "100 K": 49, "200 K": 34, "298 K": 10, "600 K": -100, "1000 K": -304}, "vibrational_entropy_J_per_K_mol_atoms": {"50 K": 3.5, "100 K": 9.3, "200 K": 19.2, "298 K": 26.8, "600 K": 42.5, "1000 K": 54.8}, "isochoric_heat_capacity_J_per_K_mol_atoms": {"50 K": 5.9, "100 K": 11.1, "200 K": 17.5, "298 K": 20.6, "600 K": 23.6, "1000 K": 24.4}, "isochoric_specific_heat_at_298_K_J_per_g_K": 0.335, "mean_on_site_force_constant_N_per_m": {"Sm": 199, "Cu": 186, "O": 193}, "rms_displacement_along_one_axis_at_298_K_Å": {"Sm": 0.098, "Cu": 0.118, "O": 0.094}, "rms_displacement_along_one_axis_at_0_K_Å": {"Sm": 0.036, "Cu": 0.05, "O": 0.056}, "rms_displacement_by_axis_at_298_K_Å": {"Sm": {"c": 0.137, "perpendicular to c": 0.07}, "Cu": {"c": 0.083, "perpendicular to c": 0.132}, "O": {"c": 0.087, "perpendicular to c": 0.098}}}, "ground_state": {"method": "r²SCAN", "program": "our DFT code", "energy_above_hull_meV_per_atom": 35, "magnetic_order_without_4f_moments": "none"}, "notes_on_the_results": {"notes": ["The zone's boundary is listed only where a wave doubles the cell. The softest mode there has 68% of its kinetic energy on Sm and 25% on Cu."]}, "run_times": {"this_property": ["Our DFT code, r²SCAN single point, 34 runs: from 7 s (4 atoms, 256 k-points) to 50 s (16 atoms, 64 k-points) on 4 vCPUs (AMD EPYC), summing to 15 min.", "Our DFT code, r²SCAN DFPT permittivity and Born charges with their ground state (4 atoms, 256 k-points, 256-point k-mesh for the field's response in a reduced basis, 1,176-point k-mesh for the sum of the electric susceptibility): 60 s on 4 vCPUs (AMD EPYC).", "phonopy, phonon spectrum and thermal properties from given force constants (4 atoms): 3 s on 4 vCPUs (AMD EPYC).", "phonopy, phonon density of states from given force constants (4 atoms): 2 s on 4 vCPUs (AMD EPYC).", "phonopy, phonon dispersion from given force constants (4 atoms): 2 s on 4 vCPUs (AMD EPYC).", "Together these used 64 vCPU-minutes."]}}